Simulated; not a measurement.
{"formula": "Ca2NiRuSi2", "space_group": "P-4m2", "property": "electric field gradients and quadrupole couplings", "method": {"name": "r²SCAN", "program": "our DFT code", "known_error": "In our tests on 74 crystals, 83 quadrupole couplings of various elements lay typically 10% from the measured ones, and within 25% four times in five, though small ones can be far off."}, "notes": ["The gradients are for atoms at rest. Vzz is the tensor's principal value of largest size. A coupling is the size of eQVzz/h, for the isotope's tabulated quadrupole moment Q (Stone, IAEA, INDC(NDS)-0833, 2021).", "The gradient at Ni is less sure than the known error says. In our repeats of gradients over 0.3 × 10²¹ V/m² that passed our other checks, our DFT code's and VASP's sizes differed by over a quarter at 17 of 48 sites of Ni and 12 of 44 of Ir, against 4% of all others."], "caution": "Some of these results are doubtful; see the notes after them.", "structure": {"cell": {"a": 4.032, "c": 6.996}, "sites": [["Ca", "2g", 0, 0.5, 0.328], ["Ni", "1a", 0, 0, 0], ["Ru", "1b", 0.5, 0.5, 0], ["Si", "2g", 0, 0.5, 0.8208]], "relaxed_in": "r²SCAN", "starting_structure": "a calculated one from the Open Quantum Materials Database"}, "values": {"sites": {"Ca": {"Vzz_1e21_V_per_m2": 0.42, "asymmetry": 0.54, "Vzz_axis": "at right angles to c", "isotope": "43Ca", "quadrupole_coupling_size_MHz": 0.418, "highest_NQR_line_MHz": 0.087}, "Ni": {"Vzz_1e21_V_per_m2": -1.41, "asymmetry": 0.0, "isotope": "61Ni", "quadrupole_coupling_size_MHz": 5.51, "highest_NQR_line_MHz": 2.75}, "Ru": {"Vzz_1e21_V_per_m2": -1.14, "asymmetry": 0.0, "isotope": "101Ru", "quadrupole_coupling_size_MHz": 12.7, "highest_NQR_line_MHz": 3.82}, "Si": {"Vzz_1e21_V_per_m2": -1.37, "asymmetry": 0.63}}}, "ground_state": {"method": "r²SCAN", "program": "our DFT code", "energy_above_hull_meV_per_atom": 23, "magnetic_order": "none"}, "notes_on_the_results": {"notes": ["At Ni, Ru and Si, a coarser mesh of k-points may change the gradient by up to a quarter, or by 0.04 × 10²¹ V/m² where it is small."]}, "run_times": {"this_property": ["Our DFT code, r²SCAN single point with electric field gradients (6 atoms, 3,468 k-points): 17 s on 16 vCPUs (AMD EPYC).", "Our DFT code, r²SCAN single point with electric field gradients (6 atoms, 1,620 k-points): 25 s on 4 vCPUs (AMD EPYC).", "Together these used 6.2 vCPU-minutes."]}}